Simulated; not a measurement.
{"material": "amorphous Ti₈₈Hf₁₂ oxide", "nominal_atomic_percent": {"Hf": 4.0, "O": 66.67, "Ti": 29.33}, "how_its_cells_were_made": "The learned potential PET-MAD-S 1.6 cooled 6 melts of about 99 atoms (starting temperature 2500 to 3500 K) at 55 to 77 K/ps, with its pressure corrected to DFT's, to 45% of their starting temperature, and then to 300 K in a few ps. VASP, in r²SCAN+rVV10 without spin, then relaxed each glass's atoms and volume at 0 K. Springs kept the hot anions from pairing. So fast a quench leaves more disorder than a real glass has, and the composition may really crystallise or unmix.", "cell": "Number 2 of 6. One cell's values scatter about the glass's.", "atoms_in_the_cell": {"Hf": 4, "O": 66, "Ti": 29}, "structure": {"method": "A learned potential's quench, last relaxed in r²SCAN+rVV10 by our DFT code.", "cubic_cell_side_angstrom": 10.407, "positions_angstrom": {"Hf": [[9.47, 8.92, 2.65], [7.14, 7.96, 5.48], [10.34, 7.39, 5.2], [9.42, 5.97, 7.99]], "O": [[0.52, 1.4, 1.62], [6.1, 7.02, 1.3], [1.95, 6.79, 5.32], [4.11, 1.06, 4.82], [0.68, 1.6, 8.3], [7.42, 5.66, 8.26], [6.36, 6.01, 5.73], [2.6, 9.94, 7.93], [1.86, 3.69, 6.6], [1.25, 0.63, 6.16], [5.8, 8.04, 7.11], [3.57, 5.1, 10.26], [9.14, 1.54, 5.98], [1.67, 1.22, 3.71], [9.07, 5.26, 10.08], [5.48, 4.1, 7.11], [10.37, 2.82, 4.41], [9.66, 3.79, 7.83], [7.43, 2.37, 0.73], [6.06, 2.74, 3.81], [4.88, 2.68, 9.51], [0.88, 8.42, 6.8], [3.46, 6.47, 2.76], [8.76, 7.43, 6.6], [9.01, 0.44, 3.42], [8.2, 5.13, 2.19], [2.59, 0.49, 0.37], [0.66, 9.86, 9.64], [7.48, 2.42, 8.35], [0.3, 7.02, 3.12], [10.12, 7.53, 9.05], [9.14, 7.62, 1.06], [4.07, 0.73, 2.47], [7.88, 3.91, 5.31], [8.48, 7.79, 4.01], [1.73, 4.59, 3.96], [7.51, 8.26, 9.53], [5.05, 3.29, 1.74], [6.71, 4.54, 0.18], [9.62, 2.34, 10.25], [3.9, 1.75, 7.33], [4.65, 9.4, 9.85], [0.95, 9.19, 1.91], [7.53, 9.95, 5.76], [2.74, 7.6, 8.57], [10.1, 5.42, 5.98], [1.12, 5.34, 8.68], [8.17, 2.53, 2.95], [0.07, 4.05, 1.81], [6.3, 0.14, 3.53], [1.18, 6.19, 0.95], [2.78, 2.94, 2.08], [3.79, 6.13, 6.71], [4.08, 3.88, 4.77], [8.8, 10.14, 0.99], [3.66, 9.19, 5.71], [5.55, 8.12, 4.03], [6.01, 5.15, 3.42], [2.03, 2.96, 9.85], [5.41, 6.78, 9.2], [6.28, 0.2, 8.16], [6.48, 1.83, 6.08], [9.11, 10.04, 8.1], [0.16, 9.34, 4.49], [2.75, 7.9, 0.54], [3.04, 9.05, 3.07]], "Ti": [[3.78, 3.39, 0.33], [1.98, 7.45, 2.25], [6.93, 3.74, 2.15], [7.84, 0.7, 7.17], [2.76, 7.82, 6.68], [8.93, 1.5, 1.52], [9.7, 5.72, 1.42], [4.23, 2.44, 3.26], [0.97, 1.4, 10.16], [5.54, 2.34, 7.83], [5.26, 6.7, 2.85], [6.03, 4.19, 5.19], [9.28, 8.8, 9.93], [2.9, 9.28, 9.7], [9.51, 3.63, 5.83], [3.11, 0.54, 6.32], [2.18, 0.2, 2.22], [2.26, 6.28, 9.87], [5.59, 6.01, 7.48], [5.98, 8.89, 8.75], [7.32, 1.28, 4.37], [1.12, 3.5, 8.22], [0.07, 0.81, 4.68], [2.67, 4.92, 5.44], [0.56, 10.09, 7.73], [8.15, 3.42, 9.71], [4.53, 9.84, 3.9], [6.89, 6.3, 10.2], [1.11, 3.22, 2.94]]}}, "density": {"method": "The volume that VASP's r²SCAN+rVV10 gave after the learned potential's quench.", "known_error": "It was 4% from the measured density (root mean square) in 45 oxide glasses and dense films.", "g_per_cm3": 4.65}, "thermal_conductivity": {"method": "Calculated by the harmonic theory of Allen and Feldman, in r²SCAN+rVV10 without spin, by our plane-wave PAW DFT code. That relaxed the cell's atoms again at its volume, to 0.003 eV/Å, and found its force constants by perturbation theory, at 500 eV and Γ. They were interpolated to 4×4×4 wavevectors, with the long-ranged forces of the Born charges. A mode's diffusivity sums its couplings to the others by the heat flux, and we gave that sum's delta function a Gaussian's standard deviation of 1.2 meV, which is four spacings of the lower half of the modes. The modes have Bose–Einstein statistics, and the structure is frozen at every temperature. Anharmonicity, the long free paths of sound waves, any electrons' heat and a film's interfaces are left out.", "known_error": "It usually reads low, and it failed its check on films. For about 55 bulk oxide glasses at room temperature, it gave a median 0.8 of the measured value, and 0.65 to 1.1 for eight in ten. About a quarter of those were measured as diffusivities, which we multiplied by our own heat capacities. For 19 oxide and nitride films the median was 0.8 too, but that range was 0.5 to 1.6, and it predicted the changes between one laboratory's films no better than assuming none. In–Zn and In–Ga–Zn oxides read 0.45 to 0.75, and no oxide of Hf or Zr could be checked. Other temperatures are nearly unchecked, and the cold values can be much lower still, as Si₃N₄'s was at 100 K.", "cautions": ["Some of these results are doubtful; see the notes after them."], "at_300_k_w_per_m_k": 1.16, "along_x_y_and_z_at_300_k_w_per_m_k": [1.14, 1.19, 1.15], "by_temperature_w_per_m_k": {"100 K": 0.506, "150 K": 0.754, "200 K": 0.937, "250 K": 1.07, "300 K": 1.16, "400 K": 1.28, "500 K": 1.34, "600 K": 1.38}, "notes_on_the_results": {"cautions": ["In this cell, some interpolated modes away from Γ are imaginary, and are left out."]}}, "dielectric_response": {"method": "Perturbation theory in r²SCAN+rVV10 by our DFT code, on a shifted 2×2×2 mesh, with the ions' part from the harmonic modes at Γ. One soft mode can dominate that part in a cell.", "known_error": "These weren't themselves checked against measurements. In 356 oxide cells both constants were a median 2% above those of a method in VASP, whose static constant erred by about 25% against measured oxides. That one was 1.6 to 1.8 times too high for five of nine films with much La or Zr, and only 0.4 to 0.6 of the four highest measured constants, those of Nb₂O₅, SrTa₂O₆, LaLuO₃ and a bismuth borate.", "electronic_dielectric_constant": 5.58, "static_dielectric_constant": 30.4, "mean_born_charges_e": {"Hf": 5.37, "O": -2.69, "Ti": 5.38}}, "run_times": ["r²SCAN+rVV10 relaxation, perturbation theory with a field and Allen–Feldman sums in our DFT code (99 atoms): 506 s on 16 vCPUs (AMD EPYC)."]}